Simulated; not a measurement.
{"material": "amorphous Mg₀.₉Hf₀.₁O₁.₁ on monolayer WSe₂", "family": "amorphous insulators on monolayer channels", "design": {"channel": "WSe2", "host": "Mg", "guest": "Hf", "share": 0.1, "nitrogen": 0}, "what": "one periodic stack of amorphous Mg₀.₉Hf₀.₁O₁.₁ and monolayer WSe₂, with two interfaces", "formula": "Hf7Mg64W12H8O82Se24", "method": "A stack is periodic, with one perfect trigonal prismatic sheet of 12 formula units between the two faces of a film of the insulator. The film was melted and quenched alone by the learned potential PET-MAD, with every mass set to 25 u, and four hydrogens on each face, which extra anions balance (two H₂O in an oxide). Restraints kept it within 21 Å, the anions apart, and each hydrogen on an anion near its face. That potential, with D3's dispersion, laid the sheet on the film and set the stack's height. Then r²SCAN+rVV10 relaxed its atoms for up to about eight steps at Γ, and r²SCAN at one other k-point lined up the sheet and the film's middle by the potentials at their atoms. The insulator's edges are medians over 6 cells of the glass alone, which PET-MAD quenched and r²SCAN relaxed. They are from PBE0 with 1/ε∞ of exact exchange, in one snapshot of PET-MAD's zero-point and 300 K vibrations. The sheet is cut from the 2H crystal, as r²SCAN+rVV10 relaxes that. Its edges are the free sheet's in HSE06, each moved as spin–orbit coupling moves r²SCAN's. The code is our DFT code, but for the crystal, the spin–orbit shifts and the glass's ε∞, which are VASP's.", "check_against_measurements": {"summary": "This method failed its check, against 20 barriers for holes by photoemission on MoS₂ and WS₂ of one or more layers. A change of insulator was 1.31 eV off (root mean square), where 0.5 was allowed and predicting no change gives 1.28. The values were 1.0 eV off, and the worst, one each of TiO₂ and ZnO, 2.5 eV. Three changes of channel on silica were 0.95 eV off, against 0.57. Six conduction edges by internal photoemission were from 0.4 eV too low to 1.4 eV too high. These figures are from before hydrogen was tethered to the anions in the melt. The channel's gap, which the barrier for electrons subtracts, is unchecked, as are the density, the permittivity and the bonds.", "properties": {}}, "caveats": ["The barriers rest on the dipoles of the film's faces, which the potential and the assumed amount of hydrogen set, and the standard errors leave that out. The potential feels no long-range field, and nothing keeps a film unpolarised. So a stack's barriers are for the film's middle, between faces whose own can differ by 2 eV. An insulator that is grown on a sheet may meet it quite differently, and its screening of the sheet's gap isn't included.", "A stack has a gap if r²SCAN gives it over 0.3 eV at its one k-point. The others are averaged in, and the mean is unsound if they are the majority.", "By our own rule, a cell is partly crystallised if its cations' strongest Bragg peak is over half a perfect crystal's. Glassy ones have 0.15 to 0.4 of it, and some lie between.", "The hybrid's gaps of these glasses can miss those of real films by about 2 eV either way. Silica's is 9.9 eV against a measured 8.9 (Afanas'ev and Stesmans, 2000).", "The quick quench leaves defects in some films, such as molecules of water, or silicon with under four anions."], "this_stack": {"electron_barrier_ev": 2.857, "hole_barrier_ev": 1.233, "r2scan_gap_at_one_k_point_ev": 1.405}, "mean_of_all_stacks": {"electron_barrier_ev": 2.416, "hole_barrier_ev": 1.674, "percent_with_a_gap": 100.0}, "partly_crystallised": false, "strongest_bragg_peak_of_the_cations": 0.159, "closest_pair_across_without_hydrogen": {"atoms": "Se–Mg", "angstrom": 2.88}, "hydrogens_on_no_anion": 0, "oxygens_with_two_or_more_hydrogens": 0, "quench_ps": 15.0, "structure_from_learned_potential": {"lattice_angstrom": [[11.424, 0.0, 0.0], [-5.712, 9.894, 0.0], [0.0, 0.0, 25.367]], "sites_fractional": [["W", 0.1535, 0.6266, 0.0596], ["Se", 0.8176, 0.2895, 0.9943], ["Se", 0.818, 0.2905, 0.1252], ["W", 0.3185, 0.9582, 0.0587], ["Se", 0.9867, 0.6271, 0.9954], ["Se", 0.9855, 0.6252, 0.1252], ["W", 0.1495, 0.1225, 0.0583], ["Se", 0.821, 0.7938, 0.9934], ["Se", 0.8179, 0.792, 0.1249], ["W", 0.3178, 0.4569, 0.0576], ["Se", 0.9834, 0.1238, 0.993], ["Se", 0.9856, 0.1246, 0.1249], ["W", 0.4865, 0.7938, 0.0587], ["Se", 0.1487, 0.4581, 0.994], ["Se", 0.1526, 0.4578, 0.1237], ["W", 0.4836, 0.2886, 0.0573], ["Se", 0.1504, 0.9562, 0.9931], ["Se", 0.1529, 0.9593, 0.1249], ["W", 0.6546, 0.6265, 0.0583], ["Se", 0.3156, 0.2881, 0.9926], ["Se", 0.318, 0.2902, 0.1228], ["W", 0.8182, 0.9587, 0.0593], ["Se", 0.4882, 0.6267, 0.9933], ["Se", 0.4853, 0.6239, 0.1226], ["W", 0.651, 0.1237, 0.0593], ["Se", 0.3187, 0.7913, 0.9932], ["Se", 0.3203, 0.793, 0.1246], ["W", 0.8198, 0.4573, 0.0595], ["Se", 0.4856, 0.1227, 0.9923], ["Se", 0.4841, 0.1248, 0.1243], ["W", 0.9856, 0.7931, 0.06], ["Se", 0.6551, 0.4584, 0.9937], ["Se", 0.6484, 0.4553, 0.1227], ["W", 0.9837, 0.2895, 0.0593], ["Se", 0.6529, 0.9594, 0.9931], ["Se", 0.6512, 0.9579, 0.1255], ["O", 0.0207, 0.2764, 0.284], ["O", 0.7196, 0.3824, 0.6786], ["O", 0.1456, 0.889, 0.6597], ["Mg", 0.3588, 0.0493, 0.7349], ["Mg", 0.617, 0.867, 0.3069], ["O", 0.999, 0.6825, 0.8312], ["O", 0.5275, 0.724, 0.8338], ["O", 0.5625, 0.3526, 0.599], ["O", 0.9453, 0.4788, 0.7354], ["O", 0.7688, 0.151, 0.7256], ["Mg", 0.8112, 0.8417, 0.6837], ["Mg", 0.6224, 0.9565, 0.7018], ["O", 0.5457, 0.9757, 0.4299], ["Mg", 0.8712, 0.7076, 0.5448], ["Mg", 0.223, 0.529, 0.3914], ["Mg", 0.2873, 0.2532, 0.879], ["Hf", 0.6447, 0.1722, 0.783], ["O", 0.5631, 0.7004, 0.2613], ["O", 0.4903, 0.4179, 0.4028], ["Mg", 0.0955, 0.5915, 0.559], ["O", 0.6827, 0.3719, 0.5033], ["Mg", 0.3528, 0.9951, 0.8468], ["O", 0.0931, 0.2119, 0.8626], ["O", 0.8207, 0.7716, 0.6157], ["O", 0.2468, 0.7795, 0.5755], ["Mg", 0.9427, 0.1451, 0.6968], ["O", 0.9963, 0.0065, 0.6754], ["O", 0.5053, 0.3703, 0.2712], ["Mg", 0.9761, 0.2673, 0.581], ["O", 0.8904, 0.7234, 0.7146], ["O", 0.3353, 0.9716, 0.3517], ["O", 0.1055, 0.1669, 0.5903], ["Mg", 0.5369, 0.0808, 0.3654], ["Mg", 0.3898, 0.3432, 0.3329], ["O", 0.8534, 0.0798, 0.5401], ["O", 0.5519, 0.0923, 0.8505], ["O", 0.5115, 0.2236, 0.758], ["Mg", 0.9527, 0.0069, 0.4868], ["O", 0.1899, 0.3867, 0.4445], ["O", 0.841, 0.267, 0.8269], ["Mg", 0.9013, 0.9246, 0.3787], ["O", 0.3225, 0.4677, 0.3443], ["O", 0.3352, 0.8141, 0.8497], ["O", 0.514, 0.9806, 0.7575], ["O", 0.1521, 0.1081, 0.4619], ["Mg", 0.742, 0.7333, 0.2811], ["Mg", 0.7514, 0.2353, 0.5148], ["Mg", 0.8807, 0.4942, 0.4873], ["Mg", 0.9936, 0.317, 0.4478], ["O", 0.6761, 0.6298, 0.526], ["O", 0.2081, 0.9003, 0.7779], ["Mg", 0.5566, 0.4353, 0.535], ["O", 0.2361, 0.6988, 0.4079], ["Hf", 0.7401, 0.8213, 0.8076], ["Mg", 0.1008, 0.4395, 0.7245], ["Mg", 0.4987, 0.6075, 0.7095], ["Mg", 0.6372, 0.6998, 0.5911], ["Mg", 0.84, 0.3071, 0.6771], ["O", 0.2158, 0.1113, 0.7298], ["Mg", 0.1173, 0.7496, 0.4392], ["Mg", 0.3648, 0.6033, 0.286], ["O", 0.9447, 0.1216, 0.3848], ["O", 0.9641, 0.3909, 0.5188], ["Mg", 0.3975, 0.729, 0.591], ["O", 0.4632, 0.646, 0.4513], ["O", 0.5873, 0.8229, 0.5504], ["O", 0.7867, 0.8964, 0.4417], ["Hf", 0.2313, 0.0259, 0.4027], ["Mg", 0.5354, 0.9101, 0.8321], ["O", 0.4592, 0.7507, 0.3482], ["Mg", 0.8647, 0.1041, 0.3133], ["O", 0.5019, 0.3901, 0.8776], ["Mg", 0.9276, 0.9819, 0.5956], ["O", 0.0156, 0.3236, 0.658], ["Mg", 0.2644, 0.313, 0.7287], ["O", 0.6812, 0.0534, 0.3323], ["Mg", 0.0706, 0.8779, 0.8376], ["Mg", 0.9679, 0.7329, 0.6429], ["O", 0.4999, 0.9157, 0.6356], ["O", 0.2383, 0.1902, 0.3642], ["Mg", 0.9512, 0.473, 0.8164], ["Mg", 0.6408, 0.758, 0.4856], ["Mg", 0.4789, 0.1617, 0.5872], ["O", 0.6618, 0.7986, 0.7331], ["Mg", 0.1429, 0.1256, 0.8002], ["O", 0.3221, 0.4908, 0.8845], ["O", 0.3306, 0.4589, 0.2309], ["O", 0.9558, 0.934, 0.7972], ["O", 0.7062, 0.6208, 0.3436], ["Hf", 0.6651, 0.0084, 0.5847], ["O", 0.7743, 0.2369, 0.5986], ["O", 0.2824, 0.0642, 0.5715], ["O", 0.729, 0.5871, 0.2355], ["O", 0.2129, 0.634, 0.289], ["Mg", 0.3333, 0.6476, 0.8459], ["Mg", 0.5145, 0.3218, 0.676], ["Mg", 0.7425, 0.0476, 0.4147], ["Mg", 0.0653, 0.9079, 0.7294], ["O", 0.9938, 0.9035, 0.5383], ["Mg", 0.6979, 0.4558, 0.3008], ["O", 0.7698, 0.986, 0.6456], ["Mg", 0.1822, 0.3783, 0.8217], ["O", 0.4796, 0.6285, 0.6337], ["O", 0.8871, 0.507, 0.3135], ["Mg", 0.2909, 0.7839, 0.3364], ["Mg", 0.8835, 0.6452, 0.3655], ["O", 0.4411, 0.1662, 0.4328], ["O", 0.2499, 0.5357, 0.568], ["Mg", 0.4471, 0.0255, 0.4778], ["Mg", 0.226, 0.1763, 0.533], ["O", 0.2259, 0.0595, 0.8606], ["Mg", 0.3018, 0.2981, 0.4384], ["Mg", 0.5266, 0.5334, 0.2246], ["O", 0.6395, 0.2909, 0.354], ["O", 0.8707, 0.4533, 0.892], ["O", 0.3275, 0.3059, 0.6575], ["Mg", 0.3182, 0.4985, 0.5017], ["O", 0.5626, 0.0843, 0.5395], ["O", 0.293, 0.4964, 0.7124], ["Mg", 0.5344, 0.5847, 0.8795], ["Mg", 0.9211, 0.1479, 0.8244], ["O", 0.0163, 0.6776, 0.5022], ["Hf", 0.7878, 0.5244, 0.7329], ["Mg", 0.0416, 0.4818, 0.3006], ["Mg", 0.1745, 0.7254, 0.8016], ["O", 0.2516, 0.924, 0.4661], ["Mg", 0.819, 0.5788, 0.8619], ["Mg", 0.3187, 0.9146, 0.631], ["Mg", 0.4327, 0.7858, 0.422], ["O", 0.1565, 0.5371, 0.8078], ["Mg", 0.7518, 0.4065, 0.6012], ["Mg", 0.1608, 0.8812, 0.5361], ["Hf", 0.6111, 0.3513, 0.4249], ["Mg", 0.5158, 0.5986, 0.3807], ["O", 0.8174, 0.9128, 0.3082], ["O", 0.3719, 0.358, 0.5112], ["Mg", 0.5188, 0.3752, 0.7957], ["O", 0.0299, 0.4037, 0.3729], ["O", 0.7415, 0.9831, 0.8306], ["O", 0.4019, 0.1059, 0.6602], ["Mg", 0.8403, 0.3657, 0.3732], ["O", 0.0341, 0.8433, 0.3886], ["O", 0.7284, 0.6816, 0.8601], ["O", 0.7924, 0.2371, 0.4378], ["O", 0.9178, 0.5822, 0.5948], ["Hf", 0.2042, 0.1019, 0.6457], ["O", 0.3228, 0.3272, 0.8025], ["O", 0.82, 0.5021, 0.4174], ["Mg", 0.2975, 0.4574, 0.6321], ["Mg", 0.1159, 0.2777, 0.3583], ["O", 0.0632, 0.2488, 0.7601], ["O", 0.5844, 0.4946, 0.7293], ["O", 0.7327, 0.4417, 0.8042], ["H", 0.2747, 0.4545, 0.2019], ["H", 0.0674, 0.2752, 0.2526], ["H", 0.7924, 0.5953, 0.2089], ["H", 0.472, 0.289, 0.2507], ["H", 0.5597, 0.3685, 0.898], ["H", 0.8195, 0.2846, 0.8623], ["H", 0.2743, 0.4773, 0.9174], ["H", 0.9363, 0.4868, 0.9197]]}, "structure_after_r2scan": {"lattice_angstrom": [[11.424, 0.0, 0.0], [-5.712, 9.894, 0.0], [0.0, 0.0, 25.367]], "sites_fractional": [["W", 0.1586, 0.6143, 0.0605], ["Se", 0.8223, 0.2771, 0.993], ["Se", 0.8223, 0.2764, 0.1255], ["W", 0.323, 0.9443, 0.0591], ["Se", 0.9925, 0.6152, 0.9958], ["Se", 0.99, 0.612, 0.1263], ["W", 0.1547, 0.1103, 0.0586], ["Se", 0.8256, 0.7799, 0.9933], ["Se", 0.8224, 0.7794, 0.1255], ["W", 0.3229, 0.4441, 0.0581], ["Se", 0.988, 0.1104, 0.9923], ["Se", 0.9895, 0.1106, 0.1253], ["W", 0.4906, 0.7801, 0.059], ["Se", 0.1528, 0.4451, 0.9944], ["Se", 0.1557, 0.4434, 0.1241], ["W", 0.4887, 0.2766, 0.0575], ["Se", 0.1553, 0.9433, 0.9932], ["Se", 0.1579, 0.9468, 0.1255], ["W", 0.6594, 0.6122, 0.0587], ["Se", 0.3205, 0.2762, 0.9925], ["Se", 0.323, 0.2776, 0.1237], ["W", 0.8228, 0.9452, 0.0592], ["Se", 0.4933, 0.6136, 0.9934], ["Se", 0.4908, 0.6112, 0.1232], ["W", 0.6561, 0.1114, 0.0589], ["Se", 0.323, 0.778, 0.9931], ["Se", 0.3254, 0.7801, 0.126], ["W", 0.8247, 0.4439, 0.0596], ["Se", 0.489, 0.1096, 0.9921], ["Se", 0.4893, 0.1122, 0.1244], ["W", 0.9903, 0.7801, 0.0605], ["Se", 0.6604, 0.4452, 0.9933], ["Se", 0.6542, 0.4412, 0.1236], ["W", 0.9872, 0.2752, 0.0592], ["Se", 0.6567, 0.9456, 0.9926], ["Se", 0.6563, 0.9455, 0.1252], ["O", 0.0184, 0.2808, 0.282], ["O", 0.7185, 0.3862, 0.6789], ["O", 0.1468, 0.8931, 0.6607], ["Mg", 0.3551, 0.0514, 0.7341], ["Mg", 0.6168, 0.871, 0.3061], ["O", 0.9992, 0.6846, 0.8355], ["O", 0.5245, 0.7222, 0.833], ["O", 0.5631, 0.3591, 0.5984], ["O", 0.9442, 0.4836, 0.7374], ["O", 0.7667, 0.1524, 0.7275], ["Mg", 0.8098, 0.8451, 0.6836], ["Mg", 0.6193, 0.9572, 0.7018], ["O", 0.5459, 0.9804, 0.428], ["Mg", 0.8702, 0.7127, 0.5445], ["Mg", 0.2247, 0.5328, 0.3922], ["Mg", 0.2878, 0.2526, 0.8782], ["Hf", 0.6419, 0.169, 0.7849], ["O", 0.5643, 0.7046, 0.2595], ["O", 0.4906, 0.422, 0.4029], ["Mg", 0.0949, 0.596, 0.5584], ["O", 0.6813, 0.3757, 0.5022], ["Mg", 0.3509, 0.9951, 0.845], ["O", 0.0928, 0.2143, 0.8653], ["O", 0.8197, 0.775, 0.6156], ["O", 0.2468, 0.7842, 0.5747], ["Mg", 0.9399, 0.146, 0.698], ["O", 0.9957, 0.0091, 0.6757], ["O", 0.5045, 0.3721, 0.2716], ["Mg", 0.9773, 0.271, 0.5817], ["O", 0.8893, 0.7257, 0.7153], ["O", 0.3347, 0.9766, 0.349], ["O", 0.1033, 0.1707, 0.5903], ["Mg", 0.5366, 0.0853, 0.3631], ["Mg", 0.3891, 0.3467, 0.3337], ["O", 0.8512, 0.0834, 0.5399], ["O", 0.5504, 0.0905, 0.8531], ["O", 0.5085, 0.22, 0.7611], ["Mg", 0.9512, 0.0101, 0.4867], ["O", 0.1895, 0.3904, 0.4445], ["O", 0.8386, 0.2675, 0.8291], ["Mg", 0.9023, 0.9313, 0.378], ["O", 0.3235, 0.4732, 0.3433], ["O", 0.3325, 0.8132, 0.8516], ["O", 0.5128, 0.9777, 0.7594], ["O", 0.1515, 0.1102, 0.4614], ["Mg", 0.7428, 0.737, 0.2804], ["Mg", 0.7525, 0.24, 0.5143], ["Mg", 0.8797, 0.4998, 0.4867], ["Mg", 0.9937, 0.3233, 0.4475], ["O", 0.6746, 0.635, 0.5252], ["O", 0.2065, 0.9021, 0.7793], ["Mg", 0.5561, 0.44, 0.5341], ["O", 0.2329, 0.7024, 0.4045], ["Hf", 0.7389, 0.823, 0.8087], ["Mg", 0.0966, 0.4407, 0.7253], ["Mg", 0.4974, 0.611, 0.7106], ["Mg", 0.6361, 0.7043, 0.591], ["Mg", 0.8337, 0.3046, 0.6767], ["O", 0.2146, 0.1142, 0.7304], ["Mg", 0.116, 0.7529, 0.4379], ["Mg", 0.3651, 0.6092, 0.2853], ["O", 0.9429, 0.1262, 0.3832], ["O", 0.9635, 0.3965, 0.5184], ["Mg", 0.3973, 0.7344, 0.591], ["O", 0.4594, 0.6505, 0.4502], ["O", 0.5865, 0.8273, 0.5505], ["O", 0.7855, 0.9006, 0.4408], ["Hf", 0.2322, 0.0298, 0.4016], ["Mg", 0.5331, 0.9089, 0.8331], ["O", 0.457, 0.7554, 0.3459], ["Mg", 0.8643, 0.1085, 0.3118], ["O", 0.4999, 0.3882, 0.8789], ["Mg", 0.9258, 0.9857, 0.5954], ["O", 0.0119, 0.3242, 0.6596], ["Mg", 0.2638, 0.3166, 0.7293], ["O", 0.6802, 0.0575, 0.3297], ["Mg", 0.0682, 0.8794, 0.8388], ["Mg", 0.9676, 0.7375, 0.643], ["O", 0.4988, 0.9203, 0.6355], ["O", 0.2365, 0.1939, 0.3638], ["Mg", 0.9456, 0.472, 0.8175], ["Mg", 0.6379, 0.7636, 0.4851], ["Mg", 0.479, 0.1679, 0.5862], ["O", 0.6632, 0.8029, 0.7344], ["Mg", 0.1389, 0.1265, 0.8001], ["O", 0.3237, 0.4935, 0.8856], ["O", 0.3332, 0.4621, 0.2296], ["O", 0.9537, 0.9356, 0.7984], ["O", 0.7041, 0.6225, 0.3421], ["Hf", 0.6645, 0.0133, 0.5846], ["O", 0.7728, 0.2408, 0.5989], ["O", 0.2807, 0.0671, 0.5716], ["O", 0.7274, 0.5896, 0.2336], ["O", 0.2132, 0.6406, 0.2835], ["Mg", 0.3312, 0.6473, 0.8459], ["Mg", 0.5136, 0.3273, 0.6745], ["Mg", 0.743, 0.0535, 0.4139], ["Mg", 0.0642, 0.9102, 0.7297], ["O", 0.9934, 0.9082, 0.5384], ["Mg", 0.6973, 0.458, 0.3013], ["O", 0.7688, 0.9902, 0.6461], ["Mg", 0.1792, 0.3784, 0.8226], ["O", 0.4798, 0.6333, 0.6346], ["O", 0.8877, 0.5124, 0.3119], ["Mg", 0.2884, 0.788, 0.3333], ["Mg", 0.8833, 0.6501, 0.3646], ["O", 0.4407, 0.1698, 0.4314], ["O", 0.2494, 0.5393, 0.5684], ["Mg", 0.4483, 0.0301, 0.4766], ["Mg", 0.2236, 0.1788, 0.5329], ["O", 0.2247, 0.0593, 0.8628], ["Mg", 0.3, 0.3006, 0.4385], ["Mg", 0.5261, 0.5337, 0.2274], ["O", 0.6404, 0.2953, 0.353], ["O", 0.8639, 0.4535, 0.8951], ["O", 0.3256, 0.3098, 0.6578], ["Mg", 0.3173, 0.5021, 0.5019], ["O", 0.5623, 0.0885, 0.5389], ["O", 0.2904, 0.4997, 0.7138], ["Mg", 0.5306, 0.5805, 0.8765], ["Mg", 0.9191, 0.1487, 0.8264], ["O", 0.0167, 0.6829, 0.5017], ["Hf", 0.7864, 0.5267, 0.7333], ["Mg", 0.0432, 0.4878, 0.2994], ["Mg", 0.1711, 0.7256, 0.8033], ["O", 0.2518, 0.9272, 0.4648], ["Mg", 0.8169, 0.5812, 0.8625], ["Mg", 0.3187, 0.9205, 0.6297], ["Mg", 0.4302, 0.7914, 0.4196], ["O", 0.1519, 0.5362, 0.8102], ["Mg", 0.7524, 0.4117, 0.6012], ["Mg", 0.1602, 0.8848, 0.5346], ["Hf", 0.6109, 0.3541, 0.4242], ["Mg", 0.5158, 0.602, 0.3806], ["O", 0.8178, 0.9166, 0.3068], ["O", 0.37, 0.361, 0.5114], ["Mg", 0.5171, 0.375, 0.7953], ["O", 0.0321, 0.4097, 0.3717], ["O", 0.74, 0.9828, 0.8335], ["O", 0.4029, 0.1129, 0.66], ["Mg", 0.8416, 0.3705, 0.3724], ["O", 0.0338, 0.8479, 0.3872], ["O", 0.7262, 0.6836, 0.8624], ["O", 0.7928, 0.2424, 0.4368], ["O", 0.9178, 0.5872, 0.5947], ["Hf", 0.2021, 0.106, 0.6456], ["O", 0.3218, 0.3297, 0.8033], ["O", 0.8206, 0.5065, 0.4163], ["Mg", 0.298, 0.463, 0.6326], ["Mg", 0.1147, 0.2818, 0.3576], ["O", 0.0603, 0.2483, 0.7623], ["O", 0.5817, 0.4958, 0.7302], ["O", 0.7319, 0.446, 0.8053], ["H", 0.266, 0.4529, 0.2048], ["H", 0.0657, 0.2785, 0.2509], ["H", 0.7968, 0.5943, 0.211], ["H", 0.4709, 0.2874, 0.2533], ["H", 0.5622, 0.3649, 0.8949], ["H", 0.8156, 0.283, 0.8645], ["H", 0.2719, 0.4742, 0.9177], ["H", 0.9428, 0.4954, 0.9171]]}, "definitions": "The barrier for holes is the channel's valence edge less the insulator's, and that for electrons is the insulator's conduction edge less the channel's. By our own rule, the glass's valence edge passes over one filled level for every 20 anions, which in oxides usually puts it 0.2 to 0.7 eV under the highest, and with nitrogen can put it further. Its conduction edge passes over up to as many empty levels that are spread over fewer than ten atoms.", "run_times": ["r²SCAN and HSE06 on the channel in our DFT code, 2 runs (3 to 12 atoms): 24 to 45 s each on 16 vCPUs (AMD EPYC, Intel Xeon).", "melt, quench and vibrations of the glass with PET-MAD, 6 runs (126 atoms): 3,063 to 3,180 s each on 4 vCPUs (AMD EPYC).", "r²SCAN relaxation of the glass in our DFT code, 6 runs (126 atoms): 109 to 370 s each on 16 vCPUs (AMD EPYC, Intel Xeon).", "levels of the glass in our DFT code, once with HSE06 and twice with dielectric-dependent PBE0, 6 runs (126 atoms): 371 to 721 s each on 16 vCPUs (AMD EPYC).", "melt and quench of the film with PET-MAD, 16 runs (161 atoms): 1,849 to 4,138 s each on 4 vCPUs (AMD EPYC, Intel Xeon).", "relaxation of the sheet on the film with PET-MAD and D3, 16 runs (197 atoms): 452 to 980 s each on 4 vCPUs (AMD EPYC).", "r²SCAN+rVV10 relaxation of the stack in our DFT code, 16 runs (197 atoms): 108 to 332 s each on 16 vCPUs (AMD EPYC, Intel Xeon)."]}